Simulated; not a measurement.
{"conductor": "CuAl2 (θ phase)", "grain_boundary": "asymmetric 31° boundary (-5 -3 4)/(-3 2 1)", "guest": "C", "series": ["One C atom in each repeat of the asymmetric 31° boundary (-5 -3 4)/(-3 2 1) of CuAl2 (θ phase)"], "method_of_the_energies": "Plane-wave PAW DFT in our DFT code, at 0 K, without vibrations or spin–orbit coupling. The periodic cell has 236 atoms, and two boundaries about 15 Å apart, which an inversion makes alike. r²SCAN relaxed its atoms (to 0.015 eV/Å, on a coarser mesh, and without the program's test for saddles) and its third vector. The energies are single points on a mesh of 18 k-points in the whole zone, in a single layer along the normal, with a Gaussian smearing of 0.15 eV extrapolated to none, and with the search for lower electronic states on. Those in PBEsol and RPBE are on r²SCAN's structures, scaled evenly to each method's own bulk volume. The plane waves fade out smoothly around 540 eV in r²SCAN, 510 eV in PBEsol and 510 eV in RPBE. The segregation energy is the cost of moving the guest to the boundary from the perfect crystal, so a negative one favours the boundary. In the perfect crystal the guest is taken as an added atom, and has the lowest of 3 forms that r²SCAN relaxed, in holes that a learned potential proposed. That cell is fixed, and has 144 sites and 66 k-points. Any of the host's formula units that are gained or lost count at the bulk's energy. The clean boundary has the same cutoffs and k-points.", "method_of_the_resistance": "Landauer transmission at zero bias between two semi-infinite perfect crystals, from plane-wave PAW DFT in our DFT code, in r²SCAN, PBEsol and LAK (the meta-GGA of Lebeda, Aschebrock and Kümmel), all on one structure. The junction's potential comes from a slab of 346 atoms, with about 15 Å or more of each crystal, k-points that span 38 Å or more, a Gaussian smearing of 0.1 eV and no search for lower electronic states. Each crystal's potential comes from a bulk run of its own. The plane waves fade out smoothly around 540 eV in r²SCAN, 510 eV in PBEsol and 570 eV in LAK. The conductance per area, G, is averaged over the electrons' energies at 300 K, with the atoms at rest, and is summed over 42 inequivalent k-points in r²SCAN, on a fixed mesh of 10×8. With G₁ and G₂ the perfect crystals' ballistic conductances, the specific resistance is 1/G − (1/G₁ + 1/G₂)/2, a formula that takes the arriving electrons' directions to be randomised. 1 fΩ m² is 10⁻¹⁵ Ω m². The junction is one boundary of the periodic cell, cut midway to the next on each side, and not relaxed again. The program's second, refined self-consistent run was left out.", "structure_found_by": "The clean boundary is the lowest that r²SCAN relaxed after a search on learned potentials. The learned potential PET-MAD relaxed one C atom in each of 199 of the boundary's holes, which gave 95 unlike sites that lie within 4 Å of its plane and beside a disturbed atom. This series takes that potential's three lowest, and others spread evenly over its ranks. This one was number 31 from the lowest, and r²SCAN relaxed it, with no annealing. The guests repeat with the cell.", "tests": "For three lone O and C atoms at such boundaries in Ru and Cu, finer meshes at the boundary changed the segregation energy by at most 0.025 eV (2.5%). A finer sum over k-points, with 15 Å of each crystal in place of 11, changed the added resistance by at most 3% of itself. Thicker grains weren't tested with a guest. Without one, grains about 1.7 times as thick changed the resistance by 7% in MoSi2, by 4% in Cu and by under 2% in seven other conductors. On 15 ordered grain boundaries in 11 conductors, 25 Å of each crystal in the slab changed the resistance by at most 0.5%. As a second code, SIESTA with TBtrans repeated 21 of our smaller general boundaries and faults in PBEsol, on the same structures and by the same formula. Of those, 9 had guests, and all were drawn at random. Our DFT code's whole resistance differed from SIESTA's by a median 0.9%, and by at most 19%.", "lab_check": "We found no usable measurement of what a known amount of an impurity adds to a boundary's resistance. On elemental metals' clean boundaries this method missed its lab check, as in earlier studies, since real polycrystals resisted up to several times as much. These energies haven't been compared with measurements.", "geometry": {"chosen": "At random, from the boundaries with unlike planes on the two sides that fit a small periodic cell, are turned by over 15° and lie over 10° from a symmetric one. It stands for a general boundary, but isn't a draw from a real film's.", "lower grain": {"plane": "(-5 -3 4)", "along_x": "[1 -3 -1]"}, "upper grain": {"plane": "(-3 2 1)", "along_x": "[-1 -1 -1]"}, "disorientation_deg": 31, "that_smallest_equivalent_rotation's_axis_from_the_boundary's_normal_deg": 90, "largest_strain_of_either_grain_in_the_plane_percent": 0.4, "r²SCAN_lattice_constants_A": [6.001, 6.001, 4.8]}, "guests_per_nm2": 0.91, "segregation_energy_eV": {"r²SCAN": 0.19, "PBEsol": 0.19, "RPBE": 0.22}, "resistance": {"r²SCAN": {"specific_resistance_fOhm_m2": 1.14, "conductance_per_fOhm_m2": 0.456, "perfect_crystal's_ballistic_conductance_per_fOhm_m2": {"lower grain": 0.962, "upper grain": 0.933}, "percent_of_channels_reflected": {"lower grain": 52.6, "upper grain": 51.1}, "percent_that_must_reflect_for_want_of_a_channel_at_the_same_wavevector_of_this_cell": {"lower grain": 7.0, "upper grain": 4.0}, "change_in_the_resistance_on_every_other_k_point_percent": -0.1}, "PBEsol": {"specific_resistance_fOhm_m2": 1.06, "conductance_per_fOhm_m2": 0.4814, "perfect_crystal's_ballistic_conductance_per_fOhm_m2": {"lower grain": 0.995, "upper grain": 0.964}, "percent_of_channels_reflected": {"lower grain": 51.6, "upper grain": 50.1}, "percent_that_must_reflect_for_want_of_a_channel_at_the_same_wavevector_of_this_cell": {"lower grain": 6.0, "upper grain": 3.0}, "change_in_the_resistance_on_every_other_k_point_percent": 0.8}, "LAK": {"specific_resistance_fOhm_m2": 1.18, "conductance_per_fOhm_m2": 0.444, "perfect_crystal's_ballistic_conductance_per_fOhm_m2": {"lower grain": 0.944, "upper grain": 0.915}, "percent_of_channels_reflected": {"lower grain": 52.9, "upper grain": 51.5}, "percent_that_must_reflect_for_want_of_a_channel_at_the_same_wavevector_of_this_cell": {"lower grain": 7.0, "upper grain": 4.0}, "change_in_the_resistance_on_every_other_k_point_percent": -0.4}}, "its_range_across_methods_as_percent_of_their_mean": 10.7, "resistivity_that_one_such_boundary_across_a_line_every_10_nm_would_add_uOhm_cm": {"r²SCAN": 11.4, "PBEsol": 10.6, "LAK": 11.8}, "the_clean_boundary": {"r²SCAN_energy_J_m2": 0.49, "specific_resistance_fOhm_m2": {"r²SCAN": 0.999, "PBEsol": 0.932, "LAK": 1.03}}, "added_resistance": {"fOhm_m2": {"r²SCAN": 0.138, "PBEsol": 0.124, "LAK": 0.142}, "as_percent_of_the_clean": {"r²SCAN": 13.8, "PBEsol": 13.4, "LAK": 13.7}, "agreement": "Every method has the resistance rise.", "fOhm_m2_on_every_other_k_point": {"r²SCAN": 0.131, "PBEsol": 0.117, "LAK": 0.133}}, "the_boundary": {"about": "In r²SCAN, against the perfect crystal with as many atoms. An atom is disturbed if its dozen or so nearest neighbours lie, as a root mean square, over 0.24 Å from their places on either side, where one of the wrong element counts as missing. Those counts, the distances and the holes are of the host's atoms alone. A guest's neighbours reach to 1.25 times its shortest bond to another element, allowing for the atoms' sizes.", "guests": [{"height_over_the_boundary's_plane_A": -0.6, "neighbours_A": [["Al", 2.01], ["Al", 2.01], ["Al", 2.02], ["Al", 2.05], ["Cu", 2.06]], "Voronoi_volume_A3": 10.3}], "the_guest_in_the_bulk": {"sort": "an added atom", "neighbours_A": [["Al", 1.96], ["Al", 1.96], ["Al", 1.96], ["Al", 1.96]], "Voronoi_volume_A3": 10.9}, "farthest_that_a_host_atom_moved_A": 0.3, "with_the_guests": {"repeat's_area_A2": 110.3, "excess_volume_A3_per_A2": 0.12, "disturbed_atoms_per_nm2": 45.3, "thickness_of_their_layer_A": 7.6, "change_in_pairs_within_2.96_A_per_nm2": {"Al–Al": 20.9, "Al–Cu": -3.6, "Cu–Cu": -0.9}, "shortest_distances_A": {"Al–Al": {"here": 2.62, "in_the_bulk": 2.7}, "Al–Cu": {"here": 2.37, "in_the_bulk": 2.56}, "Cu–Cu": {"here": 2.36, "in_the_bulk": 2.4}}, "roomiest_hole's_distance_to_its_atoms_A": {"here": 2.12, "in_the_bulk": 1.85}}, "clean": {"repeat's_area_A2": 110.3, "excess_volume_A3_per_A2": 0.05, "disturbed_atoms_per_nm2": 42.6, "thickness_of_their_layer_A": 7.5, "change_in_pairs_within_2.96_A_per_nm2": {"Al–Al": 19.9, "Al–Cu": -2.7, "Cu–Cu": -0.9}, "shortest_distances_A": {"Al–Al": {"here": 2.62, "in_the_bulk": 2.7}, "Al–Cu": {"here": 2.34, "in_the_bulk": 2.56}, "Cu–Cu": {"here": 2.35, "in_the_bulk": 2.4}}, "roomiest_hole's_distance_to_its_atoms_A": {"here": 2.13, "in_the_bulk": 1.85}}}, "structure": {"repeat_in_the_plane_A": [[9.7691, 0.0, 0.0], [3.799, 11.289, 0.0]], "lower_crystal": {"fills_the_heights_below_A": 0.0, "vectors_A": [[-9.7691, 0.0, 0.0], [-3.799, -11.289, 0.0], [3.1029, 3.6834, 0.7826]], "atoms_A": [["Cu", 4.945, 4.665, 0.39], ["Cu", 4.364, 6.385, 1.958], ["Al", 1.897, 4.62, -2.565], ["Al", 6.161, 6.907, 0.218], ["Al", 4.988, 5.257, -2.099], ["Al", 3.07, 6.271, -0.249]]}, "atoms_between_A": [["Al", 6.17, 6.901, 0.21], ["Al", 10.507, 5.02, 0.252], ["Cu", 4.94, 4.66, 0.385], ["Cu", 11.718, 10.314, 0.399], ["Al", 6.173, 9.959, 0.526], ["Al", 10.5, 8.076, 0.556], ["Al", 9.264, 10.598, 1.005], ["Al", 3.815, 8.712, 1.023], ["Cu", 1.261, 2.707, 1.159], ["Cu", 8.046, 8.371, 1.174], ["Al", 5.496, 2.34, 1.306], ["Al", 9.819, 0.466, 1.344], ["Al", 8.586, 2.98, 1.784], ["Al", 3.143, 1.086, 1.796], ["Cu", 4.356, 6.404, 1.942], ["Cu", 7.36, 0.736, 1.979], ["Al", 8.594, 6.05, 2.077], ["Al", 3.13, 4.159, 2.108], ["Al", 6.258, 4.774, 2.545], ["Al", 11.647, 6.685, 2.552], ["Cu", 10.462, 4.432, 2.749], ["Cu", 7.465, 10.083, 2.752], ["Al", 6.208, 7.888, 2.859], ["Al", 11.66, 9.74, 2.919], ["Al", 4.988, 10.394, 3.378], ["Al", 9.313, 8.477, 3.398], ["Cu", 3.75, 8.156, 3.508], ["Cu", 6.791, 2.458, 3.525], ["Al", 1.219, 2.118, 3.628], ["Al", 5.587, 0.199, 3.727], ["Al", 4.295, 2.693, 3.99], ["Al", 8.677, 0.859, 4.203], ["Cu", 9.829, 6.165, 4.278], ["Cu", 3.076, 0.504, 4.309], ["Al", 4.236, 5.755, 4.333], ["Al", 8.727, 3.792, 4.498], ["Al", 7.392, 6.454, 4.77], ["Cu", 6.252, 4.214, 5.024], ["Al", 1.8, 4.541, 5.107], ["Cu", 12.981, 9.932, 5.152], ["Al", 11.653, 7.741, 5.163], ["Al", 7.428, 9.503, 5.265], ["Al", 5.095, 8.25, 5.653], ["Cu", 2.413, 2.221, 5.874], ["Al", 10.491, 10.153, 5.88], ["Cu", 9.248, 7.902, 5.931], ["Al", 6.831, 1.963, 6.019], ["Al", 5.201, 11.081, 6.19], ["Al", 4.201, 3.824, 6.374], ["Al", 4.485, 0.641, 6.378], ["Cu", 5.576, 5.993, 6.423], ["Al", 9.358, 5.484, 6.643], ["Al", 9.677, 2.673, 6.83], ["Cu", 8.497, 0.304, 6.952], ["Al", 3.204, 6.328, 6.958], ["C", 1.336, 1.382, 7.423], ["Al", 7.394, 7.469, 7.472], ["Al", 3.319, 9.216, 7.522], ["Cu", 8.586, 9.761, 7.565], ["Al", 10.759, 7.652, 7.887], ["Al", 6.621, 4.469, 7.978], ["Cu", 5.291, 2.301, 8.008], ["Al", 1.568, 4.624, 8.241], ["Cu", 5.055, 7.371, 8.31], ["Al", 6.197, 9.755, 8.525], ["Al", 2.807, 2.179, 8.553], ["Cu", 4.074, 4.461, 8.698], ["Al", 10.924, 10.39, 8.703], ["Al", 7.681, 2.017, 8.713], ["Cu", 8.944, 4.238, 8.722], ["Al", 0.453, 0.42, 9.002], ["Al", 4.712, 0.272, 9.383], ["Cu", 2.791, 6.372, 9.529], ["Cu", 7.678, 6.193, 9.593], ["Al", 8.796, 8.499, 9.753], ["Al", 3.955, 8.491, 10.091], ["Cu", 11.268, 8.326, 10.275], ["Al", 10.089, 6.009, 10.299], ["Cu", 6.416, 8.131, 10.387], ["Al", 5.245, 5.893, 10.422], ["Al", 5.25, 2.939, 10.439], ["Al", 10.113, 3.02, 10.495], ["Al", 2.736, 4.251, 10.929], ["Cu", 5.298, 10.276, 10.948], ["Al", 7.597, 4.148, 10.971], ["Cu", 10.077, 10.256, 11.061], ["Al", 2.652, 1.221, 11.09], ["Al", 7.511, 1.163, 11.215], ["Cu", 9.985, 0.856, 11.703], ["Al", 7.629, 9.904, 11.83], ["Cu", 5.063, 0.845, 11.876], ["Al", 12.483, 10.004, 11.878], ["Al", 2.77, 6.859, 12.043], ["Al", 7.705, 6.802, 12.069], ["Al", 10.036, 8.125, 12.532], ["Al", 5.182, 8.08, 12.574], ["Cu", 3.895, 2.789, 12.632], ["Cu", 8.823, 2.771, 12.682], ["Al", 10.068, 4.991, 12.777], ["Al", 5.18, 4.962, 12.866], ["Al", 1.47, 2.471, 13.348], ["Al", 6.354, 2.481, 13.385], ["Cu", 2.725, 4.727, 13.465], ["Cu", 7.628, 4.707, 13.483], ["Al", 5.264, 10.743, 13.52], ["Al", 10.155, 10.746, 13.598], ["Al", 8.746, 0.679, 14.068], ["Al", 3.821, 0.672, 14.081], ["Cu", 11.314, 6.683, 14.227], ["Cu", 6.439, 6.66, 14.276], ["Al", 12.559, 8.91, 14.308], ["Al", 7.685, 8.884, 14.314], ["Al", 3.984, 6.408, 14.943], ["Al", 8.876, 6.391, 14.953], ["Cu", 5.242, 8.634, 15.005], ["Cu", 10.117, 8.613, 15.026], ["Al", 3.991, 3.323, 15.138], ["Al", 8.897, 3.305, 15.159]], "upper_crystal": {"fills_the_heights_above_A": 15.409, "vectors_A": [[-4.8846, 0.0, 0.0], [1.0856, -11.289, 0.0], [-2.3837, 3.8727, 1.57]], "atoms_A": [["Cu", 11.302, 6.679, 14.233], ["Cu", 10.113, 8.618, 15.016], ["Al", 8.88, 3.326, 15.16], ["Al", 10.034, 8.099, 12.519], ["Al", 10.053, 5.033, 12.735], ["Al", 8.861, 6.392, 14.944]]}}, "run_times": ["relaxations of the guest in the boundary's holes, on the learned potential PET-MAD (236 atoms): 800 s on 32 vCPUs (AMD EPYC).", "r²SCAN relaxation of the boundary with its guest, in our DFT code (236 atoms): 499 s on 16 vCPUs (Intel Xeon Platinum 8488C).", "r²SCAN single points of the grains' perfect crystals, in our DFT code (6 atoms): 6 s on one H200.", "r²SCAN relaxation of the clean boundary, in our DFT code (234 atoms): 15 s on one H200.", "relaxations of the guest in the perfect crystal's holes, on the learned potential PET-MAD (145 atoms): 121 s on 32 vCPUs (AMD EPYC).", "r²SCAN relaxation of the guest in the perfect crystal, in our DFT code, 3 runs (145 atoms): 13 to 15 s each on one H200.", "r²SCAN single point of the perfect supercell, in our DFT code, 2 runs (144 atoms): 9 to 60 s each on one H200.", "r²SCAN single point of the guest in the perfect crystal, in our DFT code (145 atoms): 52 s on one H200.", "PBEsol relaxation of the bulk, in our DFT code (6 atoms): 36 s on 16 vCPUs (AMD EPYC).", "PBEsol single point of the guest in the perfect crystal, in our DFT code (145 atoms): 30 s on one H200.", "PBEsol single point of the perfect supercell, in our DFT code (144 atoms): 23 s on one H200.", "RPBE relaxation of the bulk, in our DFT code (6 atoms): 35 s on 16 vCPUs (AMD EPYC).", "RPBE single point of the guest in the perfect crystal, in our DFT code (145 atoms): 40 s on one H200.", "RPBE single point of the perfect supercell, in our DFT code (144 atoms): 26 s on one H200.", "r²SCAN single point of the bicrystal with its guests, in our DFT code (236 atoms): 1,968 s on 32 vCPUs (Intel Xeon).", "r²SCAN single points of the grains' perfect crystals, in our DFT code (6 atoms): 16 s on one H100.", "PBEsol single point of the bicrystal with its guests, in our DFT code (236 atoms): 284 s on 32 vCPUs (AMD EPYC).", "PBEsol single points of the grains' perfect crystals, in our DFT code (6 atoms): 13 s on one H100.", "RPBE single point of the bicrystal with its guests, in our DFT code (236 atoms): 806 s on 32 vCPUs (AMD EPYC 9755).", "RPBE single points of the grains' perfect crystals, in our DFT code (6 atoms): 15 s on one H100.", "r²SCAN single point of the bicrystal, in our DFT code (234 atoms): 45 s on one H100.", "PBEsol single point of the bicrystal, in our DFT code (234 atoms): 30 s on one H100.", "RPBE single point of the bicrystal, in our DFT code (234 atoms): 33 s on one H100.", "r²SCAN transmission in our DFT code, 2 runs (345 to 346 atoms): 154 to 157 s each on one H100.", "PBEsol transmission in our DFT code, 2 runs (345 to 346 atoms): 131 to 135 s each on one H100.", "LAK transmission in our DFT code, 2 runs (345 to 346 atoms): 160 to 161 s each on one H100.", "r²SCAN relaxation of the boundary with its guests taken out again, in our DFT code (234 atoms): 206 s on 16 vCPUs (Intel Xeon 6975P-C)."]}